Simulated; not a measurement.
{"material": "amorphous Si₀.₈Al₀.₂O₁.₉ on 4H-SiC", "family": "amorphous insulators on GaN and silicon carbide", "design": {"channel": "4H-SiC", "host": "Si", "guest": "Al", "share": 0.2, "nitrogen": 0}, "what": "one periodic stack of amorphous Si₀.₈Al₀.₂O₁.₉ and 4H-SiC(0001), with two interfaces", "formula": "Al8C120H24O88Si152", "method": "Quenched from the melt with the learned potential PET-MAD, and partly relaxed in r²SCAN with the channel's inner planes held. The barriers use this stack's line-up, HSE06 edges for the channel, and dielectric-dependent PBE0 edges for the vibrating glass. The channel is two mirrored halves, whose backs are capped with hydrogen and face each other across a gap.", "check_against_measurements": {"summary": "Barriers for holes were compared with 18 photoemission values from three groups, mostly of simple oxides on GaN. A change of insulator within one group's values was 0.63 eV off, against 1.03 eV for predicting no change, but among the metal oxides alone it was hardly better than predicting no change. Barriers for electrons failed the same check (1.6 eV off, no better than no change), and oxynitrides, the interface's own dipole and the other properties are unchecked.", "properties": {"barrier for holes": {"bar": "missed, with an error in a change of 0.63 eV, where 0.5 was allowed and predicting no change gives 1.03", "least_change_taken_as_resolved": "0.65 eV"}}, "failed": {"barrier for electrons": "an error in a change of 1.63 eV, against a bar of 0.50 and 1.60 for predicting no change"}}, "known_limit": "Against 12 measured cases on GaN and SiC, ten of this method's conduction edges were within about 0.8 eV, as often high as low. MgO's was about 3 eV too low, and that of an oxide of Al and Ti 1.5 eV too high. So a change in the barrier for electrons between insulators was no better than predicting none.", "caveats": ["By our own rule, a cell is partly crystallised if its cations' strongest Bragg peak is over half a perfect crystal's. Glassy ones have 0.15 to 0.4 of it, and some lie between.", "The hybrid's gaps of these glasses can miss those of real films by about 2 eV either way. Silica's is 9.9 eV against a measured 8.9 (Afanas'ev and Stesmans, 2000), and MgO's barriers on GaN are 2.3 eV for holes and 0.1 for electrons, against a measured 1.2 and 2.8 (Supardan and colleagues, 2019)."], "against_photoemission": "This very pair wasn't compared. In the check's SiO₂ on 4H-SiC, the insulator's conduction edge over the channel's valence edge is 0.13 eV above one group's measured value, and the barrier for holes is 0.88 eV above one group's measured value. This design may miss by another amount.", "quench_ps": 13.8, "partly_crystallised": false, "strongest_bragg_peak_of_the_cations": 0.204, "barriers_ev": {"electrons": 3.584, "holes": 2.256}, "r2scan_gap_at_one_k_point_ev": 2.477, "largest_force_left_ev_angstrom": 0.12, "structure_from_learned_potential": {"lattice_angstrom": [[9.228, 5.328, 0.0], [-9.228, 5.328, 0.0], [0.0, 0.0, 46.428]], "sites_fractional": [["Si", 0.9964, 0.4997, 0.5918], ["Si", 0.1683, 0.8441, 0.5919], ["Si", 0.9976, 0.0066, 0.5906], ["Si", 0.1766, 0.3294, 0.591], ["Si", 0.3187, 0.6519, 0.5913], ["Si", 0.346, 0.1751, 0.5907], ["Si", 0.5026, 0.5119, 0.5872], ["Si", 0.6692, 0.8382, 0.5888], ["Si", 0.5043, 0.0009, 0.5902], ["Si", 0.6687, 0.3351, 0.589], ["Si", 0.8274, 0.6671, 0.5909], ["Si", 0.8374, 0.176, 0.5894], ["C", 0.1619, 0.6707, 0.5786], ["C", 0.3387, 0.0044, 0.5774], ["C", 0.1711, 0.163, 0.5768], ["C", 0.3311, 0.4979, 0.5753], ["C", 0.4934, 0.8271, 0.5786], ["C", 0.5052, 0.342, 0.5762], ["C", 0.6707, 0.674, 0.5748], ["C", 0.8344, 0.0083, 0.5759], ["C", 0.669, 0.1686, 0.5761], ["C", 0.834, 0.5028, 0.5772], ["C", 0.9968, 0.8362, 0.5788], ["C", 0.0074, 0.338, 0.5781], ["Si", 0.1655, 0.6675, 0.5368], ["Si", 0.334, 0.0006, 0.5363], ["Si", 0.1676, 0.1657, 0.5362], ["Si", 0.3325, 0.4995, 0.5354], ["Si", 0.4978, 0.8314, 0.5366], ["Si", 0.5006, 0.3346, 0.5357], ["Si", 0.6678, 0.6681, 0.5351], ["Si", 0.8338, 0.0019, 0.5356], ["Si", 0.6671, 0.1667, 0.5356], ["Si", 0.8336, 0.5008, 0.5362], ["Si", 0.9992, 0.8338, 0.5368], ["Si", 0.0017, 0.3342, 0.5365], ["C", 0.1667, 0.5, 0.5226], ["C", 0.3333, 0.8333, 0.5226], ["C", 0.1667, 1.0, 0.5226], ["C", 0.3333, 0.3333, 0.5226], ["C", 0.5, 0.6667, 0.5226], ["C", 0.5, 0.1667, 0.5226], ["C", 0.6667, 0.5, 0.5226], ["C", 0.8333, 0.8333, 0.5226], ["C", 0.6667, 1.0, 0.5226], ["C", 0.8333, 0.3333, 0.5226], ["C", 0.0, 0.6667, 0.5226], ["C", 0.0, 0.1667, 0.5226], ["Si", 0.1667, 0.5, 0.4818], ["Si", 0.3333, 0.8333, 0.4818], ["Si", 0.1667, 1.0, 0.4818], ["Si", 0.3333, 0.3333, 0.4818], ["Si", 0.5, 0.6667, 0.4818], ["Si", 0.5, 0.1667, 0.4818], ["Si", 0.6667, 0.5, 0.4818], ["Si", 0.8333, 0.8333, 0.4818], ["Si", 0.6667, 1.0, 0.4818], ["Si", 0.8333, 0.3333, 0.4818], ["Si", 0.0, 0.6667, 0.4818], ["Si", 0.0, 0.1667, 0.4818], ["C", 0.1667, 0.6667, 0.4682], ["C", 0.3333, 0.0, 0.4682], ["C", 0.1667, 0.1667, 0.4682], ["C", 0.3333, 0.5, 0.4682], ["C", 0.5, 0.8333, 0.4682], ["C", 0.5, 0.3333, 0.4682], ["C", 0.6667, 0.6667, 0.4682], ["C", 0.8333, 0.0, 0.4682], ["C", 0.6667, 0.1667, 0.4682], ["C", 0.8333, 0.5, 0.4682], ["C", 0.0, 0.8333, 0.4682], ["C", 0.0, 0.3333, 0.4682], ["Si", 0.1667, 0.6667, 0.4275], ["Si", 0.3333, 0.0, 0.4275], ["Si", 0.1667, 0.1667, 0.4275], ["Si", 0.3333, 0.5, 0.4275], ["Si", 0.5, 0.8333, 0.4275], ["Si", 0.5, 0.3333, 0.4275], ["Si", 0.6667, 0.6667, 0.4275], ["Si", 0.8333, 0.0, 0.4275], ["Si", 0.6667, 0.1667, 0.4275], ["Si", 0.8333, 0.5, 0.4275], ["Si", 0.0, 0.8333, 0.4275], ["Si", 0.0, 0.3333, 0.4275], ["C", 1.0, 0.5, 0.4141], ["C", 0.1667, 0.8333, 0.4141], ["C", 0.0, 0.0, 0.4141], ["C", 0.1667, 0.3333, 0.4141], ["C", 0.3333, 0.6667, 0.4141], ["C", 0.3333, 0.1667, 0.4141], ["C", 0.5, 0.5, 0.4141], ["C", 0.6667, 0.8333, 0.4141], ["C", 0.5, 1.0, 0.4141], ["C", 0.6667, 0.3333, 0.4141], ["C", 0.8333, 0.6667, 0.4141], ["C", 0.8333, 0.1667, 0.4141], ["Si", 1.0, 0.5, 0.3733], ["Si", 0.1667, 0.8333, 0.3733], ["Si", 0.0, 0.0, 0.3733], ["Si", 0.1667, 0.3333, 0.3733], ["Si", 0.3333, 0.6667, 0.3733], ["Si", 0.3333, 0.1667, 0.3733], ["Si", 0.5, 0.5, 0.3733], ["Si", 0.6667, 0.8333, 0.3733], ["Si", 0.5, 1.0, 0.3733], ["Si", 0.6667, 0.3333, 0.3733], ["Si", 0.8333, 0.6667, 0.3733], ["Si", 0.8333, 0.1667, 0.3733], ["C", 0.1667, 0.6667, 0.3597], ["C", 0.3333, 0.0, 0.3597], ["C", 0.1667, 0.1667, 0.3597], ["C", 0.3333, 0.5, 0.3597], ["C", 0.5, 0.8333, 0.3597], ["C", 0.5, 0.3333, 0.3597], ["C", 0.6667, 0.6667, 0.3597], ["C", 0.8333, 0.0, 0.3597], ["C", 0.6667, 0.1667, 0.3597], ["C", 0.8333, 0.5, 0.3597], ["C", 0.0, 0.8333, 0.3597], ["C", 0.0, 0.3333, 0.3597], ["H", 0.1667, 0.6667, 0.3367], ["H", 0.3333, 0.0, 0.3367], ["H", 0.1667, 0.1667, 0.3367], ["H", 0.3333, 0.5, 0.3367], ["H", 0.5, 0.8333, 0.3367], ["H", 0.5, 0.3333, 0.3367], ["H", 0.6667, 0.6667, 0.3367], ["H", 0.8333, 0.0, 0.3367], ["H", 0.6667, 0.1667, 0.3367], ["H", 0.8333, 0.5, 0.3367], ["H", 0.0, 0.8333, 0.3367], ["H", 0.0, 0.3333, 0.3367], ["Si", 0.9966, 0.5052, 0.0004], ["Si", 0.1669, 0.8374, 0.0007], ["Si", 0.0028, 0.0037, 0.0014], ["Si", 0.1696, 0.3437, 0.9986], ["Si", 0.3341, 0.6698, 0.0011], ["Si", 0.3332, 0.1682, 0.0006], ["Si", 0.499, 0.5006, 0.9986], ["Si", 0.6663, 0.838, 0.9996], ["Si", 0.4996, 0.0001, 0.0026], ["Si", 0.6662, 0.3271, 0.9965], ["Si", 0.8328, 0.6724, 0.9991], ["Si", 0.8337, 0.1673, 0.0022], ["C", 0.1663, 0.6698, 0.0134], ["C", 0.3334, 0.0021, 0.0144], ["C", 0.1685, 0.1747, 0.0133], ["C", 0.3355, 0.503, 0.0135], ["C", 0.5001, 0.8334, 0.0146], ["C", 0.5028, 0.3348, 0.0114], ["C", 0.6644, 0.669, 0.012], ["C", 0.8344, 0.0, 0.0141], ["C", 0.6671, 0.1687, 0.0145], ["C", 0.8272, 0.5003, 0.0121], ["C", 0.9994, 0.8345, 0.0142], ["C", 0.001, 0.3379, 0.0127], ["Si", 0.1665, 0.6674, 0.0543], ["Si", 0.3331, 0.0003, 0.0548], ["Si", 0.1671, 0.1688, 0.0542], ["Si", 0.3339, 0.5001, 0.0542], ["Si", 0.5002, 0.8329, 0.0548], ["Si", 0.5011, 0.3337, 0.0534], ["Si", 0.666, 0.6671, 0.0537], ["Si", 0.8333, 0.9995, 0.0546], ["Si", 0.6667, 0.1679, 0.0547], ["Si", 0.8314, 0.4995, 0.0536], ["Si", 0.9996, 0.833, 0.0545], ["Si", 0.0006, 0.3342, 0.0541], ["C", 0.1667, 0.5, 0.0677], ["C", 0.3333, 0.8333, 0.0677], ["C", 0.1667, 1.0, 0.0677], ["C", 0.3333, 0.3333, 0.0677], ["C", 0.5, 0.6667, 0.0677], ["C", 0.5, 0.1667, 0.0677], ["C", 0.6667, 0.5, 0.0677], ["C", 0.8333, 0.8333, 0.0677], ["C", 0.6667, 1.0, 0.0677], ["C", 0.8333, 0.3333, 0.0677], ["C", 0.0, 0.6667, 0.0677], ["C", 0.0, 0.1667, 0.0677], ["Si", 0.1667, 0.5, 0.1085], ["Si", 0.3333, 0.8333, 0.1085], ["Si", 0.1667, 1.0, 0.1085], ["Si", 0.3333, 0.3333, 0.1085], ["Si", 0.5, 0.6667, 0.1085], ["Si", 0.5, 0.1667, 0.1085], ["Si", 0.6667, 0.5, 0.1085], ["Si", 0.8333, 0.8333, 0.1085], ["Si", 0.6667, 1.0, 0.1085], ["Si", 0.8333, 0.3333, 0.1085], ["Si", 0.0, 0.6667, 0.1085], ["Si", 0.0, 0.1667, 0.1085], ["C", 0.1667, 0.6667, 0.122], ["C", 0.3333, 0.0, 0.122], ["C", 0.1667, 0.1667, 0.122], ["C", 0.3333, 0.5, 0.122], ["C", 0.5, 0.8333, 0.122], ["C", 0.5, 0.3333, 0.122], ["C", 0.6667, 0.6667, 0.122], ["C", 0.8333, 0.0, 0.122], ["C", 0.6667, 0.1667, 0.122], ["C", 0.8333, 0.5, 0.122], ["C", 0.0, 0.8333, 0.122], ["C", 0.0, 0.3333, 0.122], ["Si", 0.1667, 0.6667, 0.1627], ["Si", 0.3333, 0.0, 0.1627], ["Si", 0.1667, 0.1667, 0.1627], ["Si", 0.3333, 0.5, 0.1627], ["Si", 0.5, 0.8333, 0.1627], ["Si", 0.5, 0.3333, 0.1627], ["Si", 0.6667, 0.6667, 0.1627], ["Si", 0.8333, 0.0, 0.1627], ["Si", 0.6667, 0.1667, 0.1627], ["Si", 0.8333, 0.5, 0.1627], ["Si", 0.0, 0.8333, 0.1627], ["Si", 0.0, 0.3333, 0.1627], ["C", 1.0, 0.5, 0.1761], ["C", 0.1667, 0.8333, 0.1761], ["C", 0.0, 0.0, 0.1761], ["C", 0.1667, 0.3333, 0.1761], ["C", 0.3333, 0.6667, 0.1761], ["C", 0.3333, 0.1667, 0.1761], ["C", 0.5, 0.5, 0.1761], ["C", 0.6667, 0.8333, 0.1761], ["C", 0.5, 1.0, 0.1761], ["C", 0.6667, 0.3333, 0.1761], ["C", 0.8333, 0.6667, 0.1761], ["C", 0.8333, 0.1667, 0.1761], ["Si", 1.0, 0.5, 0.2169], ["Si", 0.1667, 0.8333, 0.2169], ["Si", 0.0, 0.0, 0.2169], ["Si", 0.1667, 0.3333, 0.2169], ["Si", 0.3333, 0.6667, 0.2169], ["Si", 0.3333, 0.1667, 0.2169], ["Si", 0.5, 0.5, 0.2169], ["Si", 0.6667, 0.8333, 0.2169], ["Si", 0.5, 1.0, 0.2169], ["Si", 0.6667, 0.3333, 0.2169], ["Si", 0.8333, 0.6667, 0.2169], ["Si", 0.8333, 0.1667, 0.2169], ["C", 0.1667, 0.6667, 0.2305], ["C", 0.3333, 0.0, 0.2305], ["C", 0.1667, 0.1667, 0.2305], ["C", 0.3333, 0.5, 0.2305], ["C", 0.5, 0.8333, 0.2305], ["C", 0.5, 0.3333, 0.2305], ["C", 0.6667, 0.6667, 0.2305], ["C", 0.8333, 0.0, 0.2305], ["C", 0.6667, 0.1667, 0.2305], ["C", 0.8333, 0.5, 0.2305], ["C", 0.0, 0.8333, 0.2305], ["C", 0.0, 0.3333, 0.2305], ["H", 0.1667, 0.6667, 0.2536], ["H", 0.3333, 0.0, 0.2536], ["H", 0.1667, 0.1667, 0.2536], ["H", 0.3333, 0.5, 0.2536], ["H", 0.5, 0.8333, 0.2536], ["H", 0.5, 0.3333, 0.2536], ["H", 0.6667, 0.6667, 0.2536], ["H", 0.8333, 0.0, 0.2536], ["H", 0.6667, 0.1667, 0.2536], ["H", 0.8333, 0.5, 0.2536], ["H", 0.0, 0.8333, 0.2536], ["H", 0.0, 0.3333, 0.2536], ["O", 0.0836, 0.0634, 0.7306], ["O", 0.7131, 0.6608, 0.7732], ["O", 0.3159, 0.148, 0.9655], ["O", 0.6692, 0.3198, 0.6242], ["O", 0.7466, 0.7352, 0.8274], ["O", 0.6623, 0.0828, 0.9237], ["Si", 0.3256, 0.5458, 0.8775], ["O", 0.5726, 0.4008, 0.8589], ["O", 0.5313, 0.0186, 0.6251], ["Si", 0.0815, 0.781, 0.7725], ["Al", 0.1925, 0.0072, 0.855], ["O", 0.2016, 0.3313, 0.7385], ["Al", 0.5669, 0.3124, 0.8228], ["O", 0.0736, 0.3545, 0.6605], ["O", 0.9663, 0.7431, 0.7989], ["O", 0.8201, 0.8917, 0.7179], ["Si", 0.4991, 0.9407, 0.6562], ["O", 0.1561, 0.0132, 0.9194], ["O", 0.1961, 0.0846, 0.6639], ["O", 0.0268, 0.0073, 0.9666], ["Si", 0.5914, 0.4943, 0.7767], ["O", 0.9342, 0.6331, 0.9199], ["O", 0.6512, 0.3857, 0.7729], ["Al", 0.786, 0.3317, 0.7798], ["O", 0.162, 0.6189, 0.6729], ["O", 0.8606, 0.3666, 0.7427], ["O", 0.9232, 0.2416, 0.8533], ["O", 0.8434, 0.1873, 0.628], ["O", 0.8805, 0.8498, 0.914], ["Si", 0.8334, 0.4184, 0.7126], ["O", 0.1682, 0.8614, 0.9655], ["O", 0.4935, 0.8932, 0.7519], ["O", 0.5959, 0.2607, 0.9032], ["O", 0.3922, 0.196, 0.6251], ["O", 0.7366, 0.3324, 0.8215], ["Si", 0.388, 0.7715, 0.7296], ["O", 0.2346, 0.9255, 0.7783], ["O", 0.4829, 0.6013, 0.8646], ["O", 0.6635, 0.3035, 0.9608], ["O", 0.7947, 0.6516, 0.6263], ["O", 0.3762, 0.5551, 0.9189], ["Si", 0.6426, 0.5926, 0.6439], ["O", 0.6662, 0.8644, 0.9639], ["Si", 0.1146, 0.7013, 0.6962], ["Si", 0.0124, 0.0092, 0.9049], ["O", 0.2003, 0.304, 0.6245], ["O", 0.3175, 0.6074, 0.7387], ["O", 0.2104, 0.3797, 0.8745], ["Al", 0.8082, 0.0087, 0.643], ["O", 0.3496, 0.5258, 0.6738], ["Si", 0.8299, 0.7725, 0.7965], ["O", 0.2731, 0.6613, 0.8737], ["Si", 0.2079, 0.9418, 0.6592], ["O", 0.9781, 0.0297, 0.6257], ["Si", 0.665, 0.0123, 0.954], ["Si", 0.3039, 0.4752, 0.7568], ["O", 0.5251, 0.1229, 0.7292], ["Si", 0.1702, 0.0071, 0.9532], ["Si", 0.1305, 0.5543, 0.794], ["Si", 0.2482, 0.5296, 0.9437], ["O", 0.0003, 0.8005, 0.7441], ["O", 0.4893, 0.4945, 0.9631], ["Si", 0.2387, 0.2012, 0.7387], ["O", 0.2534, 0.5798, 0.6232], ["Al", 0.598, 0.5766, 0.8422], ["O", 0.8148, 0.1467, 0.9675], ["Si", 0.2829, 0.0771, 0.7956], ["O", 0.4573, 0.48, 0.7583], ["Si", 0.4799, 0.2833, 0.885], ["Si", 0.5345, 0.2821, 0.6461], ["Si", 0.2158, 0.5229, 0.6563], ["Si", 0.4968, 0.4988, 0.9281], ["Si", 0.83, 0.6967, 0.9292], ["O", 0.3551, 0.1432, 0.8705], ["O", 0.6929, 0.8583, 0.6231], ["O", 0.6411, 0.6953, 0.6697], ["O", 0.9687, 0.4182, 0.8001], ["O", 0.5251, 0.1963, 0.675], ["O", 0.9923, 0.5377, 0.8581], ["O", 0.0559, 0.0417, 0.8708], ["O", 0.537, 0.4622, 0.8109], ["O", 0.4237, 0.3523, 0.9101], ["O", 0.8377, 0.3387, 0.6799], ["O", 0.3296, 0.6648, 0.9657], ["Al", 0.9017, 0.3756, 0.8382], ["O", 0.6702, 0.3967, 0.7119], ["O", 0.1668, 0.0471, 0.8201], ["O", 0.8592, 0.3583, 0.9207], ["O", 0.6894, 0.1418, 0.7763], ["O", 0.8917, 0.9219, 0.776], ["O", 0.2874, 0.1874, 0.7707], ["O", 0.1827, 0.3806, 0.9631], ["O", 0.9199, 0.0771, 0.6752], ["O", 0.9875, 0.1433, 0.9101], ["O", 0.7419, 0.0811, 0.7239], ["O", 0.2531, 0.7866, 0.7177], ["Si", 0.5207, 0.2425, 0.7091], ["O", 0.1738, 0.8739, 0.6263], ["Si", 0.4885, 0.6884, 0.6763], ["O", 0.2364, 0.4887, 0.787], ["Si", 0.1507, 0.6782, 0.8539], ["O", 0.511, 0.5523, 0.6212], ["O", 0.3694, 0.2386, 0.7156], ["O", 0.1647, 0.8324, 0.8601], ["O", 0.8303, 0.6914, 0.9643], ["O", 0.515, 0.9948, 0.9679], ["Si", 0.9437, 0.9175, 0.7427], ["Al", 0.0395, 0.2199, 0.8745], ["Al", 0.104, 0.1686, 0.6514], ["O", 0.669, 0.9955, 0.6708], ["O", 0.9623, 0.4706, 0.6269], ["O", 0.5793, 0.4382, 0.6593], ["O", 0.9902, 0.5198, 0.9661], ["O", 0.5035, 0.7799, 0.7049], ["O", 0.1351, 0.5412, 0.9227], ["O", 0.1987, 0.6624, 0.821], ["Si", 0.9769, 0.5161, 0.9312], ["O", 0.0882, 0.8198, 0.68], ["O", 0.3583, 0.9424, 0.6681], ["Si", 0.7893, 0.0064, 0.7005], ["O", 0.1128, 0.6482, 0.7682], ["Si", 0.6163, 0.0641, 0.7473], ["Si", 0.9166, 0.3413, 0.6504], ["Si", 0.6917, 0.2495, 0.9279], ["O", 0.4514, 0.7734, 0.6518], ["O", 0.9584, 0.5838, 0.7077], ["O", 0.439, 0.1473, 0.8103], ["O", 0.6625, 0.598, 0.9187]]}, "structure_after_r2scan": {"lattice_angstrom": [[9.228, 5.328, 0.0], [-9.228, 5.328, 0.0], [0.0, 0.0, 46.428]], "sites_fractional": [["Si", 0.9955, 0.4967, 0.5918], ["Si", 0.1678, 0.841, 0.592], ["Si", 0.9972, 0.0042, 0.5902], ["Si", 0.176, 0.3274, 0.5912], ["Si", 0.3186, 0.6497, 0.5914], ["Si", 0.3449, 0.1729, 0.5906], ["Si", 0.5019, 0.509, 0.5873], ["Si", 0.6686, 0.8353, 0.5889], ["Si", 0.5033, 0.9984, 0.5903], ["Si", 0.6674, 0.3325, 0.5889], ["Si", 0.8268, 0.6644, 0.5908], ["Si", 0.836, 0.173, 0.5893], ["C", 0.1615, 0.6685, 0.5787], ["C", 0.3377, 0.0021, 0.5775], ["C", 0.1703, 0.1614, 0.5767], ["C", 0.331, 0.4961, 0.5753], ["C", 0.4932, 0.8253, 0.5785], ["C", 0.5042, 0.3397, 0.576], ["C", 0.6699, 0.6714, 0.5747], ["C", 0.8335, 0.0059, 0.5758], ["C", 0.6679, 0.1663, 0.5761], ["C", 0.8334, 0.5006, 0.5771], ["C", 0.9966, 0.8339, 0.5788], ["C", 0.0063, 0.3354, 0.5781], ["Si", 0.1654, 0.6671, 0.5369], ["Si", 0.3338, 0.0002, 0.5365], ["Si", 0.1675, 0.1654, 0.5362], ["Si", 0.3325, 0.499, 0.5355], ["Si", 0.4976, 0.8308, 0.5367], ["Si", 0.5006, 0.3344, 0.5357], ["Si", 0.6677, 0.6677, 0.5352], ["Si", 0.8335, 0.0015, 0.5356], ["Si", 0.667, 0.1663, 0.5357], ["Si", 0.8335, 0.5005, 0.5363], ["Si", 0.9991, 0.8333, 0.5369], ["Si", 0.0016, 0.3337, 0.5366], ["C", 0.1667, 0.5, 0.5226], ["C", 0.3333, 0.8333, 0.5226], ["C", 0.1667, 1.0, 0.5226], ["C", 0.3333, 0.3333, 0.5226], ["C", 0.5, 0.6667, 0.5226], ["C", 0.5, 0.1667, 0.5226], ["C", 0.6667, 0.5, 0.5226], ["C", 0.8333, 0.8333, 0.5226], ["C", 0.6667, 1.0, 0.5226], ["C", 0.8333, 0.3333, 0.5226], ["C", 0.0, 0.6667, 0.5226], ["C", 0.0, 0.1667, 0.5226], ["Si", 0.1667, 0.5, 0.4818], ["Si", 0.3333, 0.8333, 0.4818], ["Si", 0.1667, 1.0, 0.4818], ["Si", 0.3333, 0.3333, 0.4818], ["Si", 0.5, 0.6667, 0.4818], ["Si", 0.5, 0.1667, 0.4818], ["Si", 0.6667, 0.5, 0.4818], ["Si", 0.8333, 0.8333, 0.4818], ["Si", 0.6667, 1.0, 0.4818], ["Si", 0.8333, 0.3333, 0.4818], ["Si", 0.0, 0.6667, 0.4818], ["Si", 0.0, 0.1667, 0.4818], ["C", 0.1667, 0.6667, 0.4682], ["C", 0.3333, 0.0, 0.4682], ["C", 0.1667, 0.1667, 0.4682], ["C", 0.3333, 0.5, 0.4682], ["C", 0.5, 0.8333, 0.4682], ["C", 0.5, 0.3333, 0.4682], ["C", 0.6667, 0.6667, 0.4682], ["C", 0.8333, 0.0, 0.4682], ["C", 0.6667, 0.1667, 0.4682], ["C", 0.8333, 0.5, 0.4682], ["C", 0.0, 0.8333, 0.4682], ["C", 0.0, 0.3333, 0.4682], ["Si", 0.1667, 0.6667, 0.4275], ["Si", 0.3333, 0.0, 0.4275], ["Si", 0.1667, 0.1667, 0.4275], ["Si", 0.3333, 0.5, 0.4275], ["Si", 0.5, 0.8333, 0.4275], ["Si", 0.5, 0.3333, 0.4275], ["Si", 0.6667, 0.6667, 0.4275], ["Si", 0.8333, 0.0, 0.4275], ["Si", 0.6667, 0.1667, 0.4275], ["Si", 0.8333, 0.5, 0.4275], ["Si", 0.0, 0.8333, 0.4275], ["Si", 0.0, 0.3333, 0.4275], ["C", 1.0, 0.5, 0.4141], ["C", 0.1667, 0.8333, 0.4141], ["C", 0.0, 0.0, 0.4141], ["C", 0.1667, 0.3333, 0.4141], ["C", 0.3333, 0.6667, 0.4141], ["C", 0.3333, 0.1667, 0.4141], ["C", 0.5, 0.5, 0.4141], ["C", 0.6667, 0.8333, 0.4141], ["C", 0.5, 1.0, 0.4141], ["C", 0.6667, 0.3333, 0.4141], ["C", 0.8333, 0.6667, 0.4141], ["C", 0.8333, 0.1667, 0.4141], ["Si", 1.0, 0.5, 0.3733], ["Si", 0.1667, 0.8333, 0.3733], ["Si", 0.0, 0.0, 0.3733], ["Si", 0.1667, 0.3333, 0.3733], ["Si", 0.3333, 0.6667, 0.3733], ["Si", 0.3333, 0.1667, 0.3733], ["Si", 0.5, 0.5, 0.3733], ["Si", 0.6667, 0.8333, 0.3733], ["Si", 0.5, 1.0, 0.3733], ["Si", 0.6667, 0.3333, 0.3733], ["Si", 0.8333, 0.6667, 0.3733], ["Si", 0.8333, 0.1667, 0.3733], ["C", 0.1667, 0.6667, 0.3597], ["C", 0.3333, 0.0, 0.3597], ["C", 0.1667, 0.1667, 0.3597], ["C", 0.3333, 0.5, 0.3597], ["C", 0.5, 0.8333, 0.3597], ["C", 0.5, 0.3333, 0.3597], ["C", 0.6667, 0.6667, 0.3597], ["C", 0.8333, 0.0, 0.3597], ["C", 0.6667, 0.1667, 0.3597], ["C", 0.8333, 0.5, 0.3597], ["C", 0.0, 0.8333, 0.3597], ["C", 0.0, 0.3333, 0.3597], ["H", 0.1667, 0.6667, 0.3367], ["H", 0.3333, 0.0, 0.3367], ["H", 0.1667, 0.1667, 0.3367], ["H", 0.3333, 0.5, 0.3367], ["H", 0.5, 0.8333, 0.3367], ["H", 0.5, 0.3333, 0.3367], ["H", 0.6667, 0.6667, 0.3367], ["H", 0.8333, 0.0, 0.3367], ["H", 0.6667, 0.1667, 0.3367], ["H", 0.8333, 0.5, 0.3367], ["H", 0.0, 0.8333, 0.3367], ["H", 0.0, 0.3333, 0.3367], ["Si", 0.9957, 0.5025, 0.0003], ["Si", 0.1663, 0.8351, 0.0008], ["Si", 0.0022, 0.0014, 0.0012], ["Si", 0.1687, 0.3411, 0.9987], ["Si", 0.3334, 0.6674, 0.0008], ["Si", 0.3325, 0.1662, 0.0004], ["Si", 0.4982, 0.4981, 0.9985], ["Si", 0.6656, 0.8357, 0.9997], ["Si", 0.4991, 0.9984, 0.0024], ["Si", 0.6659, 0.3253, 0.9965], ["Si", 0.832, 0.6698, 0.9991], ["Si", 0.8328, 0.165, 0.0021], ["C", 0.1657, 0.6675, 0.0132], ["C", 0.3333, 0.0006, 0.0144], ["C", 0.1679, 0.1727, 0.0132], ["C", 0.3352, 0.5011, 0.0135], ["C", 0.4989, 0.8313, 0.0145], ["C", 0.502, 0.3328, 0.0113], ["C", 0.6638, 0.6668, 0.0119], ["C", 0.8344, 0.9984, 0.0141], ["C", 0.6666, 0.167, 0.0146], ["C", 0.8273, 0.4987, 0.0121], ["C", 0.9986, 0.8323, 0.0142], ["C", 0.0, 0.3358, 0.0127], ["Si", 0.1664, 0.6671, 0.0541], ["Si", 0.3333, 0.0, 0.0546], ["Si", 0.167, 0.1686, 0.054], ["Si", 0.3339, 0.4999, 0.054], ["Si", 0.4998, 0.8324, 0.0546], ["Si", 0.5009, 0.3332, 0.0533], ["Si", 0.6658, 0.6667, 0.0535], ["Si", 0.8334, 0.999, 0.0545], ["Si", 0.6666, 0.1676, 0.0545], ["Si", 0.8312, 0.4991, 0.0534], ["Si", 0.9994, 0.8326, 0.0544], ["Si", 0.0003, 0.3337, 0.0539], ["C", 0.1667, 0.5, 0.0677], ["C", 0.3333, 0.8333, 0.0677], ["C", 0.1667, 1.0, 0.0677], ["C", 0.3333, 0.3333, 0.0677], ["C", 0.5, 0.6667, 0.0677], ["C", 0.5, 0.1667, 0.0677], ["C", 0.6667, 0.5, 0.0677], ["C", 0.8333, 0.8333, 0.0677], ["C", 0.6667, 1.0, 0.0677], ["C", 0.8333, 0.3333, 0.0677], ["C", 0.0, 0.6667, 0.0677], ["C", 0.0, 0.1667, 0.0677], ["Si", 0.1667, 0.5, 0.1085], ["Si", 0.3333, 0.8333, 0.1085], ["Si", 0.1667, 1.0, 0.1085], ["Si", 0.3333, 0.3333, 0.1085], ["Si", 0.5, 0.6667, 0.1085], ["Si", 0.5, 0.1667, 0.1085], ["Si", 0.6667, 0.5, 0.1085], ["Si", 0.8333, 0.8333, 0.1085], ["Si", 0.6667, 1.0, 0.1085], ["Si", 0.8333, 0.3333, 0.1085], ["Si", 0.0, 0.6667, 0.1085], ["Si", 0.0, 0.1667, 0.1085], ["C", 0.1667, 0.6667, 0.122], ["C", 0.3333, 0.0, 0.122], ["C", 0.1667, 0.1667, 0.122], ["C", 0.3333, 0.5, 0.122], ["C", 0.5, 0.8333, 0.122], ["C", 0.5, 0.3333, 0.122], ["C", 0.6667, 0.6667, 0.122], ["C", 0.8333, 0.0, 0.122], ["C", 0.6667, 0.1667, 0.122], ["C", 0.8333, 0.5, 0.122], ["C", 0.0, 0.8333, 0.122], ["C", 0.0, 0.3333, 0.122], ["Si", 0.1667, 0.6667, 0.1627], ["Si", 0.3333, 0.0, 0.1627], ["Si", 0.1667, 0.1667, 0.1627], ["Si", 0.3333, 0.5, 0.1627], ["Si", 0.5, 0.8333, 0.1627], ["Si", 0.5, 0.3333, 0.1627], ["Si", 0.6667, 0.6667, 0.1627], ["Si", 0.8333, 0.0, 0.1627], ["Si", 0.6667, 0.1667, 0.1627], ["Si", 0.8333, 0.5, 0.1627], ["Si", 0.0, 0.8333, 0.1627], ["Si", 0.0, 0.3333, 0.1627], ["C", 1.0, 0.5, 0.1761], ["C", 0.1667, 0.8333, 0.1761], ["C", 0.0, 0.0, 0.1761], ["C", 0.1667, 0.3333, 0.1761], ["C", 0.3333, 0.6667, 0.1761], ["C", 0.3333, 0.1667, 0.1761], ["C", 0.5, 0.5, 0.1761], ["C", 0.6667, 0.8333, 0.1761], ["C", 0.5, 1.0, 0.1761], ["C", 0.6667, 0.3333, 0.1761], ["C", 0.8333, 0.6667, 0.1761], ["C", 0.8333, 0.1667, 0.1761], ["Si", 1.0, 0.5, 0.2169], ["Si", 0.1667, 0.8333, 0.2169], ["Si", 0.0, 0.0, 0.2169], ["Si", 0.1667, 0.3333, 0.2169], ["Si", 0.3333, 0.6667, 0.2169], ["Si", 0.3333, 0.1667, 0.2169], ["Si", 0.5, 0.5, 0.2169], ["Si", 0.6667, 0.8333, 0.2169], ["Si", 0.5, 1.0, 0.2169], ["Si", 0.6667, 0.3333, 0.2169], ["Si", 0.8333, 0.6667, 0.2169], ["Si", 0.8333, 0.1667, 0.2169], ["C", 0.1667, 0.6667, 0.2305], ["C", 0.3333, 0.0, 0.2305], ["C", 0.1667, 0.1667, 0.2305], ["C", 0.3333, 0.5, 0.2305], ["C", 0.5, 0.8333, 0.2305], ["C", 0.5, 0.3333, 0.2305], ["C", 0.6667, 0.6667, 0.2305], ["C", 0.8333, 0.0, 0.2305], ["C", 0.6667, 0.1667, 0.2305], ["C", 0.8333, 0.5, 0.2305], ["C", 0.0, 0.8333, 0.2305], ["C", 0.0, 0.3333, 0.2305], ["H", 0.1667, 0.6667, 0.2536], ["H", 0.3333, 0.0, 0.2536], ["H", 0.1667, 0.1667, 0.2536], ["H", 0.3333, 0.5, 0.2536], ["H", 0.5, 0.8333, 0.2536], ["H", 0.5, 0.3333, 0.2536], ["H", 0.6667, 0.6667, 0.2536], ["H", 0.8333, 0.0, 0.2536], ["H", 0.6667, 0.1667, 0.2536], ["H", 0.8333, 0.5, 0.2536], ["H", 0.0, 0.8333, 0.2536], ["H", 0.0, 0.3333, 0.2536], ["O", 0.0806, 0.0484, 0.7303], ["O", 0.7113, 0.6428, 0.7724], ["O", 0.3146, 0.1447, 0.9653], ["O", 0.667, 0.3162, 0.624], ["O", 0.7419, 0.7179, 0.8267], ["O", 0.6629, 0.0779, 0.9235], ["Si", 0.324, 0.5342, 0.8779], ["O", 0.5695, 0.3872, 0.8582], ["O", 0.5297, 0.0137, 0.6252], ["Si", 0.0783, 0.7662, 0.7722], ["Al", 0.1892, 0.9942, 0.8552], ["O", 0.2004, 0.3175, 0.7375], ["Al", 0.5659, 0.2999, 0.821], ["O", 0.071, 0.3489, 0.6601], ["O", 0.9628, 0.7282, 0.7985], ["O", 0.8192, 0.8768, 0.7167], ["Si", 0.4989, 0.935, 0.6563], ["O", 0.1539, 0.0038, 0.9193], ["O", 0.1948, 0.0761, 0.6638], ["O", 0.0269, 0.0033, 0.9664], ["Si", 0.5862, 0.4787, 0.777], ["O", 0.9336, 0.6278, 0.9199], ["O", 0.642, 0.3652, 0.7751], ["Al", 0.7836, 0.3166, 0.7804], ["O", 0.1605, 0.6131, 0.6726], ["O", 0.8556, 0.3549, 0.743], ["O", 0.923, 0.2295, 0.8532], ["O", 0.841, 0.1824, 0.6279], ["O", 0.877, 0.8424, 0.9144], ["Si", 0.8303, 0.4067, 0.7128], ["O", 0.1686, 0.858, 0.9656], ["O", 0.4925, 0.8798, 0.7522], ["O", 0.5913, 0.2514, 0.9035], ["O", 0.3907, 0.1942, 0.6251], ["O", 0.7349, 0.3176, 0.8218], ["Si", 0.3856, 0.7602, 0.7297], ["O", 0.231, 0.9103, 0.7782], ["O", 0.4806, 0.5877, 0.8648], ["O", 0.6632, 0.3005, 0.9607], ["O", 0.7941, 0.6478, 0.6262], ["O", 0.3744, 0.5471, 0.9188], ["Si", 0.6427, 0.5882, 0.644], ["O", 0.6645, 0.8604, 0.9639], ["Si", 0.1116, 0.6914, 0.6966], ["Si", 0.0103, 0.0003, 0.905], ["O", 0.2008, 0.3012, 0.6246], ["O", 0.3209, 0.5955, 0.7378], ["O", 0.2094, 0.3679, 0.875], ["Al", 0.8086, 0.005, 0.6429], ["O", 0.3477, 0.5198, 0.6733], ["Si", 0.8257, 0.7565, 0.7959], ["O", 0.2708, 0.6486, 0.8735], ["Si", 0.2065, 0.9328, 0.6597], ["O", 0.979, 0.0282, 0.6253], ["Si", 0.6641, 0.0081, 0.9538], ["Si", 0.3016, 0.4611, 0.7561], ["O", 0.5282, 0.107, 0.7274], ["Si", 0.17, 0.0026, 0.9531], ["Si", 0.1271, 0.5392, 0.7937], ["Si", 0.2477, 0.525, 0.9438], ["O", 0.9981, 0.7858, 0.7436], ["O", 0.4872, 0.4882, 0.9629], ["Si", 0.2353, 0.1857, 0.7387], ["O", 0.2508, 0.5755, 0.623], ["Al", 0.594, 0.5615, 0.8422], ["O", 0.813, 0.1426, 0.9675], ["Si", 0.2786, 0.0615, 0.7956], ["O", 0.4531, 0.4627, 0.7582], ["Si", 0.4766, 0.273, 0.8847], ["Si", 0.5333, 0.2784, 0.646], ["Si", 0.2133, 0.5169, 0.656], ["Si", 0.4945, 0.49, 0.9281], ["Si", 0.8277, 0.6891, 0.9294], ["O", 0.3507, 0.131, 0.871], ["O", 0.6949, 0.855, 0.623], ["O", 0.6396, 0.6906, 0.6696], ["O", 0.9662, 0.4032, 0.8001], ["O", 0.5232, 0.189, 0.6744], ["O", 0.9901, 0.5257, 0.8578], ["O", 0.0527, 0.0298, 0.8708], ["O", 0.5299, 0.4491, 0.8108], ["O", 0.4219, 0.3448, 0.9097], ["O", 0.8346, 0.3282, 0.6799], ["O", 0.3294, 0.6609, 0.9654], ["Al", 0.9, 0.3622, 0.8384], ["O", 0.6665, 0.3845, 0.7123], ["O", 0.163, 0.0318, 0.8202], ["O", 0.8568, 0.353, 0.9202], ["O", 0.6872, 0.1277, 0.7762], ["O", 0.8861, 0.905, 0.7752], ["O", 0.2807, 0.1711, 0.7708], ["O", 0.1819, 0.3765, 0.9632], ["O", 0.9196, 0.0698, 0.675], ["O", 0.9869, 0.1351, 0.9102], ["O", 0.7455, 0.0675, 0.7246], ["O", 0.2487, 0.7738, 0.7185], ["Si", 0.5192, 0.2287, 0.7089], ["O", 0.1733, 0.867, 0.6266], ["Si", 0.4862, 0.6826, 0.6758], ["O", 0.2319, 0.4734, 0.786], ["Si", 0.1491, 0.6651, 0.8536], ["O", 0.5109, 0.5468, 0.6214], ["O", 0.3669, 0.2209, 0.716], ["O", 0.1643, 0.82, 0.8596], ["O", 0.8278, 0.685, 0.9643], ["O", 0.5153, 0.9929, 0.9678], ["Si", 0.9405, 0.902, 0.742], ["Al", 0.0383, 0.2093, 0.8747], ["Al", 0.1053, 0.1624, 0.6511], ["O", 0.6688, 0.9891, 0.6708], ["O", 0.9597, 0.4653, 0.6269], ["O", 0.5813, 0.4346, 0.6596], ["O", 0.9871, 0.5125, 0.9659], ["O", 0.4995, 0.7746, 0.704], ["O", 0.1339, 0.5355, 0.9228], ["O", 0.1969, 0.647, 0.8207], ["Si", 0.9754, 0.5098, 0.9311], ["O", 0.0866, 0.8113, 0.6805], ["O", 0.357, 0.9336, 0.6687], ["Si", 0.7897, 0.9952, 0.7002], ["O", 0.1091, 0.633, 0.768], ["Si", 0.6165, 0.0501, 0.7472], ["Si", 0.9143, 0.3358, 0.6503], ["Si", 0.6901, 0.2438, 0.928], ["O", 0.4516, 0.768, 0.6509], ["O", 0.9549, 0.5718, 0.7075], ["O", 0.4353, 0.1325, 0.8099], ["O", 0.6606, 0.5887, 0.9187]]}, "definitions": "The barrier for holes is the channel's valence edge less the insulator's, and that for electrons is the insulator's conduction edge less the channel's. By our own rule, the glass's valence edge passes over one filled level for every 20 anions, which in oxides usually puts it 0.2 to 0.7 eV under the highest, and with nitrogen can put it further. Its conduction edge passes over up to as many empty levels that are spread over fewer than ten atoms.", "run_times": ["r²SCAN and HSE06 on the channel's crystal (8 atoms): 8 s on 16 vCPUs (Intel Xeon).", "melt, quench and vibrations of the glass with PET-MAD, 6 runs (116 atoms): 2,184 to 2,346 s each on 4 vCPUs (AMD EPYC).", "r²SCAN relaxation of the glass in the DFT code, 6 runs (116 atoms): 107 to 225 s each on 16 vCPUs (AMD EPYC, Intel Xeon).", "levels of the glass in the DFT code, once with HSE06 and twice with dielectric-dependent PBE0, 6 runs (116 atoms): 189 to 423 s each on 16 vCPUs (AMD EPYC).", "melt and quench of the insulator on the channel with PET-MAD, 10 runs (296 atoms): 712 to 4,034 s each on 16 vCPUs (AMD EPYC, Intel Xeon).", "r²SCAN relaxation of the stack in the DFT code, 10 runs (392 atoms): 170 to 347 s each on 16 vCPUs (AMD EPYC, Intel Xeon)."]}